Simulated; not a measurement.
{"formula": "AgBi2S3F", "space_group": "P2_1/m", "property": "lattice thermal conductivity", "of": {"temperature_K": 300}, "method": {"name": "harmonic phonons by finite displacements in r²SCAN", "program": "Our DFT code for the forces and phonopy 4.13 for the interpolation, with our own scripts for the force constants and sums", "known_error": "In our tests of r²SCAN, 11 of 136 crystals with a measured structure had an imaginary mode, and in 7 crystals whose lowest mode was at 20i to 73i cm⁻¹, VASP's lay within 9 cm⁻¹ of it."}, "notes": ["Wavevectors q are in the reciprocal axes of the conventional cell.", "The vibrations are calculated without spin–orbit coupling, which can shift them with such heavy atoms.", "The remaining notes are on the crystal's structure and ground state.", "r²SCAN puts Cu's and Ag's filled d levels too high, so such a compound's gap is typically 0.6 to 1.1 eV too narrow, and can close.", "With spin–orbit coupling a gap in r²SCAN is usually too narrow, so it needn't be nearer the real one than the gap without."], "values": {"conductivity_W_per_m_K": null}, "structure": {"cell": {"a": 7.356, "b": 3.955, "c": 10.937, "beta": 106.15}, "sites": [["Ag", "2e", 0.0375, 0.25, 0.4048], ["Bi", "2e", 0.2139, 0.25, 0.947], ["Bi", "2e", 0.5115, 0.25, 0.3357], ["S", "2e", 0.0447, 0.25, 0.1463], ["S", "2e", 0.23, 0.25, 0.682], ["S", "2e", 0.7007, 0.25, 0.5736], ["F", "2e", 0.6109, 0.25, 0.9477]], "relaxed_in": "r²SCAN", "starting_structure": "a calculated one from the Open Quantum Materials Database"}, "ground_state": {"method": "r²SCAN", "program": "our DFT code", "energy_above_hull_meV_per_atom": 48, "magnetic_order": "none"}, "notes_on_the_results": {"notes": ["No conductivity was calculated, since the Boltzmann equation needs every phonon to be real.", "There are imaginary modes at 2 of the 8 wavevectors that were calculated. The lowest calculated mode is 17i cm⁻¹ at q = (1/2, 0, 1/2). It has 48% of its kinetic energy on S and 47% on Bi, and moves the atoms mostly along b. S moves furthest. So the crystal would probably distort at 0 K, unless zero-point motion prevents it. Heat can make such a structure stable, which harmonic phonons can't show."]}, "run_times": {"this_property": ["Our DFT code, r²SCAN single point (14 atoms, 96 k-points): 23 s on 4 vCPUs (AMD EPYC).", "Our DFT code, r²SCAN single point, 119 runs: from 9 s (14 atoms, 96 k-points) to 53 s (28 atoms, 48 k-points) on 16 vCPUs (AMD EPYC), summing to 51 min.", "Our DFT code, r²SCAN DFPT permittivity and Born charges with their ground state (14 atoms, 48 k-points, further k-points of its own for the field's response): 86 s on 16 vCPUs (AMD EPYC).", "phonopy, phonon spectrum and thermal properties from given force constants (14 atoms): 4 s on 4 vCPUs (AMD EPYC).", "phonopy, phonon density of states from given force constants (14 atoms): 2 s on 4 vCPUs (AMD EPYC).", "Together these used 14 vCPU-hours."]}}